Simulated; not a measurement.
{"formula": "La3SbO7", "space_group": "Cmcm", "property": "band gap under pressure", "method": {"name": "r²SCAN, from cells of slightly less and more volume with the shape and atoms relaxed, at 0 K", "program": "dft", "known_error": "In our tests of r²SCAN on nine mostly stiff crystals without moments, the gap's dE/d ln V was on average 1.0 eV from the measured one and its dE/dP 7 meV per GPa, though a soft crystal's error per GPa can be many times that."}, "notes": ["The slopes leave out spin–orbit coupling, which can change them.", "The remaining notes are on the crystal's structure and ground state.", "The gap in r²SCAN is typically 20 to 30% too narrow, by our tests."], "caution": "Some of these results are doubtful; see the notes after them.", "structure": {"cell": {"a": 11.18, "b": 7.619, "c": 7.765}, "sites": [["La", "4a", 0, 0, 0], ["La", "8g", 0.2275, 0.2969, 0.25], ["Sb", "4b", 0, 0.5, 0], ["O", "4c", 0, 0.4241, 0.25], ["O", "8g", 0.1305, 0.0237, 0.25], ["O", "16h", 0.1243, 0.3167, 0.5346]], "relaxed_in": "r²SCAN", "starting_structure": "a calculated one from the Materials Project"}, "values": {"gap_slope_with_pressure_meV_per_GPa": 31.9, "gap_slope_with_log_volume_eV": -3.96, "least_direct_gap_slope_with_log_volume_eV": null, "hydrostatic_bulk_modulus_GPa": 124}, "ground_state": {"method": "r²SCAN", "program": "dft", "energy_above_hull_meV_per_atom": 0, "band_gap_eV": 3.65, "band_gap_with_spin_orbit_eV": 3.65, "magnetic_order": "none"}, "notes_on_the_results": {"notes": ["With 2% less and more volume (steps of 0.02 in ln V), and the shape and atoms relaxed, the pressure changes by +2.56 and −2.41 GPa, which is a bulk modulus of 124 GPa. Each 1% of volume changes a by 0.13%, b by 0.53% and c by 0.34%.", "The r²SCAN gap changes by +77 meV when squeezed and by −82 meV when stretched, so dE/d ln V is −3.96 eV and dE/dP is 31.9 meV per GPa.", "The least direct gap changes by +100 meV when squeezed and by −112 meV when stretched. Those make no single slope. The squeezed side alone gives a dE/d ln V of −5.01 eV and the stretched side −5.61, and neither counts as a result.", "The remaining notes are on the crystal's structure and ground state.", "Learned potentials relaxed some other structures of this formula and put them higher, and DFT didn't calculate them, so one may still be lower."]}, "run_times": {"this_property": ["r²SCAN relaxation in a fixed cell, 6 runs (22 atoms, 128 k-points): from 13 s (1 step) to 28 s (5 steps) on 16 vCPUs, summing to 2.1 min.", "r²SCAN single point with band energies, 3 runs (22 atoms, 36 k-points, bands at 37 k-points): 11 to 14 s each on 16 vCPUs (AMD EPYC), summing to 37 s.", "Together these used 43 vCPU-minutes."]}}